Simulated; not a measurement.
{"formula": "Cs2PuO2Cl4", "space_group": "C2/m", "property": "magnetic ground state among collinear orders", "method": {"name": "r²SCAN+rVV10", "program": "dft", "known_error": "On compounds of Ce, Yb and the actinides in our tests, it told rightly whether a magnet has a net moment or is an antiferromagnet in 29 of 41, and gave moments to 30 of 43 that have no magnetic order."}, "notes": ["The moments are spins alone, and a site's is that within a sphere whose radius is about 0.4 of its atom's shortest bond.", "The values with spin–orbit coupling rest on a further run, with no atom moved and the spins started along c. All the others leave it out.", "A partly filled 5f shell has several states in r²SCAN, and a calculation can end in one that is up to 0.1 eV per atom above the lowest, with another gap and another ranking of the magnetic orders.", "The moments on plutonium are the spins alone, without the orbital moment, which opposes the spin and is usually as large or larger. The real moments on plutonium, and their order, may be quite different, or they may vanish.", "r²SCAN puts the filled 5f levels of plutonium too high and the empty ones too low, so the real gap may be much wider than r²SCAN's, as it was by 1.5 to 2 eV in our tests of three dioxides."], "caution": "Some of these results are doubtful; see the notes after them.", "values": {"magnetic_order": "ferromagnetic", "kind_of_order_is_decided_in_this_method": false, "net_moment_μB_per_formula_unit": 2.0, "magnetisation_T": 0.092, "site_moments_μB": {"Pu": 1.63, "O": -0.1}, "with_spin_orbit": {"sizes_of_spin_moments_μB": {"Pu": 1.49}, "net_spin_moment_μB_per_formula_unit": 1.87}, "without_it_on_the_same_k_points": {"sizes_of_spin_moments_μB": {"Pu": 1.63}, "net_spin_moment_μB_per_formula_unit": 2.0}, "list_of_orders": [{"order": "spins opposed in all of the Pu–Pu pairs at 5.77 Å and all at 6.99 Å", "energy_meV_per_magnetic_atom": -0.1}, {"order": "spins opposed in all of the Pu–Pu pairs at 5.77 Å and none at 6.99 Å", "energy_meV_per_magnetic_atom": -0.1}, {"order": "spins opposed in all of the Pu–Pu pairs at 5.77 Å and half at 6.99 Å", "energy_meV_per_magnetic_atom": -0.1}, {"order": "spins opposed in none of the Pu–Pu pairs at 5.77 Å and all at 6.99 Å", "energy_meV_per_magnetic_atom": -0.1}, {"order": "parallel spins", "energy_meV_per_magnetic_atom": 0}]}, "structure": {"cell": {"a": 11.721, "b": 7.63, "c": 5.769, "beta": 99.93}, "sites": [["Cs", "4i", 0.3371, 0, 0.6833], ["Pu", "2a", 0, 0, 0], ["O", "4i", 0.115, 0, 0.2365], ["Cl", "8j", 0.1018, 0.2526, 0.7914]], "relaxed_in": "r²SCAN+rVV10", "starting_structure": "a measured one from the Crystallography Open Database"}, "ground_state": {"method": "r²SCAN+rVV10", "program": "dft", "energy_above_hull_meV_per_atom": 0}, "notes_on_the_results": {"notes": ["By their coarse meshes of k-points, the list's energies can be several meV off.", "The lowest orders that were compared lie within 1 meV per magnetic atom of each other, so in this method the crystal would order only below about 10 K, if at all, unless other pairs of spins couple more strongly.", "The magnetic order is undecided, since the lowest states are too close to rank with confidence. One of them has opposed spins and no net moment, and the values are for another.", "No state is clearly lower than this one, of those found from seven collinear starts. The list's distances and energies, per Pu, are from rougher runs with fewer k-points, on the structure relaxed from parallel spins. With the full k-points, and relaxed only where that promised a gain, the best other state lies 0.1 meV per Pu lower. That is so slight that parallel spins are shown by convention. The gap depends on the order: in r²SCAN+rVV10 and on the same k-points, another state, with opposed spins and no net moment, has a gap that is 0.09 eV wider. In the rougher runs, an opposed order at −0.1 meV per Pu has a gap in r²SCAN+rVV10 that is 0.14 eV wider than parallel spins'. The list leaves out further states, from 0.0 up."]}}